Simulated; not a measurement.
{"formula": "BaCuB2O5", "space_group": "C2", "property": "the electronic and static permittivities, Born charges and optical vibrations at Γ", "method": {"name": "the dielectric response, starting from the crystal as relaxed in r²SCAN+D4", "program": "our DFT code", "run_in": "PBEsol+U", "as_run": ["Perturbation theory here doesn't take r²SCAN+D4 with spin, so the crystal was relaxed again in PBEsol+U, with a U of 7 eV on Cu. Its cell is then 0.2% smaller, and its gap on the k-mesh is 1.79 eV."], "in_general": "Perturbation theory gives the electronic permittivity and Born charges, without dispersion corrections. Where it can't take the ground state's functional, the crystal is relaxed in another. Harmonic vibrations give the ions' part. Against measurements, r²SCAN's electronic permittivity was typically 5% off (HSE06's 2%), at worst 31% high or 66% low, and the top frequency 3%. Across 120 crystals, r²SCAN's static permittivity was typically 4% off below 20, and 21% above. Our DFT code gives the electrons' response and force constants. A repeat uses VASP. Our own scripts take slopes where VASP gives only forces or Berry phases, impose symmetry and sum rules, find the modes, and apply Gonze and Lee's formulas.", "caveats": ["In our tests on other crystals, without a U, PBEsol's electronic permittivity was typically 10% above measurement, and more at narrow gaps."]}, "notes": ["Our DFT code calculated the response to a field and the vibrations at Γ by perturbation theory in PBEsol+U, for the relaxed crystal, in its magnetic order."], "values": {"electronic_permittivity": 3.47, "static_permittivity": 8.6, "refractive_index": 1.864, "birefringence": 0.313, "lowest_optical_vibration_at_Γ_in_cm⁻¹": 90, "highest_vibration_at_Γ_without_the_longitudinal_shift_in_cm⁻¹": 1335, "highest_vibration_at_Γ_with_the_longitudinal_shift_in_cm⁻¹": 1438}, "structure": {"cell": {"a": 6.473, "b": 9.147, "c": 3.981, "beta": 96.15}, "sites": [["Ba", "2a", 0, 0, 0], ["Cu", "2b", 0, 0.5898, 0.5], ["B", "4c", 0.1793, 0.3043, 0.4041], ["O", "2b", 0, 0.2341, 0.5], ["O", "4c", 0.1865, 0.7246, 0.758], ["O", "4c", 0.2151, 0.4485, 0.4703]], "relaxed_in": "r²SCAN+D4", "starting_structure": "a measured one from the Crystallography Open Database"}, "notes_on_the_results": {"notes": ["Perturbation theory here doesn't take r²SCAN+D4 with spin, so the crystal was relaxed again in PBEsol+U, with a U of 7 eV on Cu. Its cell is then 0.2% smaller, and its gap on the k-mesh is 1.79 eV. In our tests on other crystals, without a U, PBEsol's electronic permittivity was typically 10% above measurement, and more at narrow gaps.", "Electronic permittivity ε∞, with the ions held: 3.98 along b, and from 2.83 to 3.61 in the plane of a and c, with a mean of 3.47. Well below the gap and above the vibrations, the mean gives a refractive index of 1.864, and the birefringence is 0.313.", "Born charges in e, as means over directions: Ba +2.71 (principal values +2.50, +2.65 and +2.97), Cu +1.88 (principal values +0.90, +2.37 and +2.37), B +2.10 (principal values +0.42, +2.64 and +3.24), O1 −1.69 (principal values −2.80, −1.56 and −0.73), O2 −1.83 (principal values −2.87, −1.41 and −1.20), O3 −1.72 (principal values −2.49, −1.56 and −1.11).", "Static permittivity, with the ions free and the cell held: 10.6 along b, and from 6.79 to 8.37 in the plane of a and c, with a mean of 8.57. Of the 5.10 that the ions add to the mean, 1.35 comes from the vibration at 90 cm⁻¹ (kinetic energy 53% Ba, 24% Cu and 19% O), 0.63 from that at 127 cm⁻¹ (36% O, 31% Ba and 26% Cu) and 0.49 from that at 195 cm⁻¹ (81% O and 11% Cu). The polar vibrations' mean frequency, weighted by what each adds and taken over inverse squares, is 130 cm⁻¹.", "Optical vibrations at Γ, without the longitudinal shift, run from 90 to 1335 cm⁻¹, and number 24. The lowest one's kinetic energy is 53% Ba, 24% Cu and 19% O, and the highest one's 75% B and 25% O. With the field that a long polar wave brings, the highest frequency in any direction is 1438 cm⁻¹."]}, "run_times": {"this_calculation": ["Our DFT code, PBEsol+U single point, 5 runs (9 atoms, spin-polarised): from 9 s (40 k-points, light settings) to 87 s (324 k-points) on 4 vCPUs (Intel Xeon), summing to 2.6 min.", "Our DFT code, PBEsol+U search for the lowest filling of the orbitals, 2 runs (9 atoms, 24 k-points, spin-polarised, light settings): 7 to 9 s each on 4 vCPUs (Intel Xeon).", "Our DFT code, PBEsol+U relaxation (9 atoms, 80 k-points, spin-polarised, 8 steps): 2.1 min on 4 vCPUs (Intel Xeon).", "Our DFT code, PBEsol+U single point with band energies (9 atoms, 324 k-points, bands at 174 k-points, spin-polarised): 15 s on 16 vCPUs (AMD EPYC).", "Our DFT code, PBEsol+U single point with band energies, 2 runs (9 atoms, 324 k-points, spin-polarised): 75 s (bands at 36 k-points) and 75 s (bands at 10 k-points) on 4 vCPUs (Intel Xeon).", "Our DFT code, PBEsol+U DFPT Γ-point phonons, permittivity and Born charges with their ground state (9 atoms, 120 k-points, 480-point k-mesh for the field's response in a reduced basis, spin-polarised): 3.2 min on 16 vCPUs (AMD EPYC).", "Together these used 85 vCPU-minutes."]}}